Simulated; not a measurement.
{"formula": "Hf7ZrO16", "space_group": "I-4m2", "property": "surface energy and band edges", "of": {"face": "(1 0 1)", "terminations": ["2 O, with 2 O at 0.31 Å and Hf3Zr at 0.90 Å beneath it as cut", "2 O, with 2 O at 0.31 Å and 4 Hf at 0.89 Å beneath it as cut"]}, "method": {"name": "r²SCAN on a slab, with HSE06 for the band edges that are marked so", "program": "dft", "known_error": "In our tests on ten faces, ionisation energies were on average 0.4 eV off in HSE06 and 0.8 in r²SCAN, and up to 1.1 and 1.7 too low (MgO), and seven faces' affinities 0.3 and 0.4 eV off on average, and up to 0.9 and 1.2; the surface energy is untested."}, "notes": ["The band edges are the crystal's own, and leave out the face's states in the gap, which either side may hold.", "The cut breaks 15.5 Hf–O (2.05 to 2.39 Å) and 2.2 Zr–O (2.07 Å) bonds per nm², for the two new faces together.", "The slab's two sides differ, so its energy and stress are their means, and any pair of numbers is in the order of the terminations.", "The slab is bare and stoichiometric. A learned potential (PET-OMat) chose its cut and starting positions, from which r²SCAN relaxed it, with its middle held. A reconstruction may have been missed.", "The values leave out spin–orbit coupling.", "The remaining notes are on the crystal's structure and ground state.", "The gap in r²SCAN is typically 20 to 30% too narrow, by our tests."], "values": {"mean_surface_energy_J_per_m2": 1.34, "ionisation_energy_eV": [7.56, 7.59], "electron_affinity_eV": [2.46, 2.49], "ionisation_energy_hse06_eV": [8.23, 8.25], "electron_affinity_hse06_eV": [2.01, 2.02], "filled_surface_states_above_valence_top_eV": 0.55, "empty_surface_states_below_conduction_bottom_eV": 0.1, "mean_tensile_surface_stress_averaged_over_directions_N_per_m": 5.0, "outer_atoms_move_out_from_slab_middle_A": [{"O": -0.06}, {"O": -0.07}]}, "structure": {"cell": {"a": 7.16, "c": 10.412}, "sites": [["Hf", "2a", 0, 0, 0], ["Hf", "4f", 0, 0.5, 0.0005], ["Hf", "8h", 0.2501, 0.7501, 0.25], ["Zr", "2b", 0, 0, 0.5], ["O", "8i", 0.2484, 0, 0.152], ["O", "8i", 0.2504, 0, 0.9021], ["O", "8i", 0.2503, 0, 0.6521], ["O", "8i", 0.2515, 0, 0.4013]], "relaxed_in": "r²SCAN", "starting_structure": "an ordered model of a disordered alloy, made by putting other elements into a structure from the Materials Project or the Crystallography Open Database and relaxing it with the learned potential PET-OMat", "slab": {"atoms": 72, "thickness_A": 17.7, "surface_cell": {"a": 7.16, "b": 7.26, "gamma": 119.5}}}, "ground_state": {"method": "r²SCAN", "program": "dft", "energy_above_hull_meV_per_atom": 45, "magnetic_order": "none"}, "notes_on_the_results": {"notes": ["Another cut of this face gives 1.34 J/m², as the mean of its two sides."]}, "run_times": {"this_property": ["The learned potential PET-OMat, first guess at the structure, which DFT may not use (24 atoms): 11 s on 4 vCPUs (AMD EPYC).", "The learned potential PET-OMat, screening and relaxations of candidate slabs, 3 runs (at most 128 atoms): from 1.7 min (1 face) to 6.8 min (13 faces) on 16 vCPUs, summing to 12 min.", "r²SCAN single point, 11 runs (cell with vacuum): from 12 s (48 atoms, 9 k-points) to 81 s (120 atoms, 6 k-points) on 16 vCPUs (AMD EPYC), summing to 5.6 min.", "r²SCAN single point, 7 runs: from 23 s to 46 s (both of those: 24 atoms, 45 k-points) on 4 vCPUs, summing to 4.0 min.", "r²SCAN relaxation in a fixed cell, 8 runs (cell with vacuum): from 20 s (48 atoms, 9 k-points, 5 steps) to 4.0 min (120 atoms, 6 k-points, 9 steps) on 16 vCPUs (AMD EPYC), summing to 9.0 min.", "r²SCAN single point with band energies, 4 runs (cell with vacuum): from 58 s (72 atoms, 9 k-points, bands at 16 k-points) to 3.1 min (120 atoms, 6 k-points, bands at 14 k-points) on 16 vCPUs, summing to 6.4 min.", "r²SCAN single point with band energies (24 atoms, 3×3×3 k-mesh, bands at 1 k-point): 11 s on 4 vCPUs (AMD EPYC).", "HSE06 single point with band energies (24 atoms, 3×3×3 k-mesh, bands at 4 k-points): 61 s on 16 vCPUs (Intel Xeon).", "HSE06 single point, 3 runs (48 atoms, 4 k-points, cell with vacuum): 7.9 to 9.0 min each on 16 vCPUs (AMD EPYC), summing to 25 min.", "HSE06 single point (72 atoms, 4 k-points, cell with vacuum): 31 min on 32 vCPUs (AMD EPYC).", "Together these used 32 vCPU-hours.", "These runs were for 4 cuts of its faces together."]}}